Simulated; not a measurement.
{"formula": "LiV(PO4)F", "space_group": "P-1", "property": "magnetic ordering temperature, exchange couplings and magnons", "method": {"name": "r²SCAN+U (U = 1 eV on V) fit to collinear orders' energies, with a classical Monte Carlo", "program": "The DFT code and UppASD 6.0.2", "known_error": "On oxides and fluorides with a U it was mostly too low, and came within a quarter of the measured ordering temperature for 7 of 9 in our first test but only 1 of 11 in a second, where it gave 0.1 to 2 times the measured one, and it was far too high for a ferromagnetic iodide."}, "notes": ["These values belong to the calculated collinear order, which may well not be the real one, and another order would have others.", "The couplings are from the energies of collinear orders, with the relaxed crystal held. 27 runs were made, in cells of up to 32 atoms. The k-meshes have 30 to 60 points.", "The Curie–Weiss temperature is much rougher than an ordering temperature, and can have the wrong sign where couplings compete.", "A coupling's neighbours are the number of such pairs that an atom of its first site has, on average.", "With the same couplings, quantum spins S would have mean-field and Curie–Weiss temperatures (S + 1)/S times as large as these classical ones.", "With a U the couplings and magnons may still be too strong. Classical spins order too low, which can hide that in the temperature.", "An element's sites are numbered as they come in the structure.", "The remaining notes are on the crystal's structure and ground state.", "In our tests on oxides, the gap in r²SCAN with a U missed measured ones by 0.5 eV on average, and was about as often too wide as too narrow.", "r²SCAN+U can choose the wrong magnetic order, or give one to a crystal that really has none."], "caution": "The crystal's structure or ground state is in some doubt; see the notes after the results.", "structure": {"cell": {"a": 5.157, "b": 5.307, "c": 7.282, "alpha": 106.8, "beta": 108.91, "gamma": 97.96}, "sites": [["Li", "2i", 0.268, 0.6173, 0.1886], ["V", "1a", 0, 0, 0], ["V", "1b", 0, 0, 0.5], ["P", "2i", 0.3217, 0.6403, 0.7648], ["O", "2i", 0.1236, 0.6623, 0.8878], ["O", "2i", 0.2487, 0.7847, 0.6096], ["O", "2i", 0.3101, 0.3405, 0.6581], ["O", "2i", 0.3685, 0.2424, 0.0782], ["F", "2i", 0.1357, 0.9297, 0.2649]], "relaxed_in": "r²SCAN+U (U = 1 eV on V)", "starting_structure": "a calculated one from the Materials Project"}, "values": {"curie_temperature_K": 3.7, "mean_field_temperature_K": 6.1, "curie_weiss_temperature_K": 6.1, "model_keeps_the_order": true, "magnon_bandwidth_meV": 3.2, "spin_wave_stiffness_meV_Å2": 5.0, "exchange_stiffness_pJ_per_m": 0.05, "mean_spins_with_what_they_induce_μB": {"V1": 2.0, "V2": 2.0}, "chief_couplings": [{"pair": "V1–V2", "distance_Å": 3.64, "neighbours": 2, "J_meV": -0.02}, {"pair": "V1–V2", "distance_Å": 5.26, "neighbours": 2, "J_meV": 0.47}, {"pair": "V1–V2", "distance_Å": 5.5, "neighbours": 2, "J_meV": 0.29}, {"pair": "V1–V2", "distance_Å": 6.09, "neighbours": 2, "J_meV": 0.05}, {"pair": "V1–V1", "distance_Å": 5.16, "neighbours": 2, "J_meV": 0.02}, {"pair": "V1–V1", "distance_Å": 5.31, "neighbours": 2, "J_meV": 0.01}, {"pair": "V1–V1", "distance_Å": 7.32, "neighbours": 2, "J_meV": 0.01}, {"pair": "V2–V2", "distance_Å": 5.16, "neighbours": 2, "J_meV": -0.01}, {"pair": "V2–V2", "distance_Å": 5.31, "neighbours": 2, "J_meV": -0.06}, {"pair": "V2–V2", "distance_Å": 7.28, "neighbours": 2, "J_meV": 0.05}, {"pair": "V2–V2", "distance_Å": 7.44, "neighbours": 2, "J_meV": -0.01}]}, "ground_state": {"method": "r²SCAN+U", "program": "dft", "energy_above_hull_meV_per_atom": 0, "magnetic_order": "ferromagnetic", "kind_of_order_is_decided_in_this_method": false}, "notes_on_the_results": {"notes": ["They are fitted to E = −Σ J e·e over pairs of unit vectors, so a positive J favours parallel spins. There are 16 couplings, out to 7.4 Å, which take in those of longer bonds. Of the couplings, 5 are too small to tell from none, and taken as none. The fit has no separate term for 2 bonds within that reach. The fit misses the energies by 0.00 meV per spin, where those energies span 1.6 meV per spin.", "All of one atom's couplings add up to: V1 +1.64, V2 +1.51 meV.", "In the model this order is stable against every small turn, so no spiral, canting or other order lies lower.", "The magnons are from linear spin-wave theory without anisotropy. Their stiffness is the geometric mean of three principal values that run from 0.99 to 14 meV Å².", "The remaining notes are on the crystal's structure and ground state.", "The magnetic order is undecided, since the lowest states are too close to rank with confidence.", "The gap depends on the order: in r²SCAN+U and on the same k-points, another state, with opposed spins and no net moment, has a gap that is 0.29 eV wider."]}, "run_times": {"this_property": ["r²SCAN+U single point, 27 runs (spin-polarised): from 8 s (16 atoms, 60 k-points) to 39 s (32 atoms, 32 k-points) on 16 vCPUs (AMD EPYC), summing to 8.4 min.", "UppASD, classical Heisenberg Monte Carlo temperature scan with the model's ground state and spin waves (2 spins and 15 couplings per cell, supercells of some thousands of spins): 31 s on 16 vCPUs (AMD EPYC).", "Together these used 2.4 vCPU-hours."]}}